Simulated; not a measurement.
{"formula": "LiAc3B2O8", "space_group": "P-3m1", "property": "electric field gradients and quadrupole couplings", "method": {"name": "r²SCAN", "program": "dft", "known_error": "In our tests on 74 crystals, 83 quadrupole couplings of various elements lay typically 10% from the measured ones, and within 25% four times in five, though small ones can be far off."}, "notes": ["The gradients are for atoms at rest. Vzz is the tensor's principal value of largest size. A coupling is the size of eQVzz/h, for the isotope's tabulated quadrupole moment Q (Stone, IAEA, INDC(NDS)-0833, 2021). A site's number counts its element's sites in the structure's order.", "We haven't compared a gradient at Ac1 and Ac2 with measurement, so the known error doesn't cover it.", "The values leave out spin–orbit coupling.", "The remaining notes are on the crystal's structure and ground state.", "The gap in r²SCAN is typically 20 to 30% too narrow, by our tests."], "structure": {"cell": {"a": 5.319, "c": 6.822}, "sites": [["Li", "1a", 0, 0, 0], ["Ac", "1b", 0, 0, 0.5], ["Ac", "2d", "1/3", "2/3", 0.1603], ["B", "2d", "1/3", "2/3", 0.7206], ["O", "2d", "1/3", "2/3", 0.5088], ["O", "6i", 0.1814, 0.8186, 0.804]], "relaxed_in": "r²SCAN", "starting_structure": "a calculated one from the Alexandria database"}, "values": {"sites": {"Li": {"Vzz_1e21_V_per_m2": -0.13, "asymmetry": 0.0, "isotope": "7Li", "quadrupole_coupling_size_MHz": 0.125, "highest_NQR_line_MHz": 0.063}, "Ac1": {"Vzz_1e21_V_per_m2": -45.4, "asymmetry": 0.0}, "Ac2": {"Vzz_1e21_V_per_m2": -1.4, "asymmetry": 0.0}, "B": {"Vzz_1e21_V_per_m2": -0.49, "asymmetry": 0.0, "Vzz_axis": "along c (towards a neighbouring O)", "isotope": "11B", "quadrupole_coupling_size_MHz": 0.484, "highest_NQR_line_MHz": 0.242}, "O1": {"Vzz_1e21_V_per_m2": 4.56, "asymmetry": 0.0, "isotope": "17O", "quadrupole_coupling_size_MHz": 2.82, "highest_NQR_line_MHz": 0.847}, "O2": {"Vzz_1e21_V_per_m2": 4.72, "asymmetry": 0.1, "isotope": "17O", "quadrupole_coupling_size_MHz": 2.92, "highest_NQR_line_MHz": 0.874}}}, "ground_state": {"method": "r²SCAN", "program": "dft", "energy_above_hull_meV_per_atom": 21, "magnetic_order": "none"}, "notes_on_the_results": {"notes": ["By Löwdin's projections, B's p orbital along the axis of Vzz holds 0.63 electrons, and the two across it 0.60 each on average. These counts move charge from anions to cations, so they compare only between sites with like neighbours, and to about 0.03 electron. In our tests an imbalance of under 0.2 electron followed the gradient poorly."]}, "run_times": {"this_property": ["r²SCAN single point with electric field gradients (14 atoms, 288 k-points): 24 s on 4 vCPUs (Intel Xeon).", "r²SCAN single point (14 atoms, 288 k-points): 33 s on 4 vCPUs (Intel Xeon).", "Together these used 3.8 vCPU-minutes."]}}